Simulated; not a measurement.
{"formula": "Y2NiGe2", "space_group": "C2/m", "property": "Bader charges", "method": {"name": "r²SCAN, with Bader's analysis of the density", "program": "our DFT code", "known_error": "In our tests on over 100 crystals, our DFT code's and VASP's mean charges of an element differed by 0.01 e in the median, and by about 0.3 e at most, in perchlorates, where our DFT code's match a calculation with all the electrons."}, "notes": ["Sites are numbered by element in the order of the structure's list, and are given only where an element's atoms differ by 0.05 e or more.", "A Bader charge is not an oxidation state: in a salt it's usually smaller, and in an alloy it also counts how the atoms share the space.", "Our own script averages the atoms' charges, and gives any maximum of the density on a bond between two like atoms of a non-metal or metalloid to those atoms.", "Electrons between the atoms, as in an electride, count as an atom's unless the density has a maximum there.", "The remaining notes are on the crystal's structure and ground state.", "r²SCAN can give a metal moments that are too large, or that the real one lacks, and can choose the wrong order."], "caution": "The crystal's structure or ground state is in some doubt; see the notes after the results.", "structure": {"cell": {"a": 10.424, "b": 4.209, "c": 10.205, "beta": 118.22}, "sites": [["Y", "4i", 0.0079, 0, 0.3313], ["Y", "4i", 0.188, 0, 0.1063], ["Ni", "4i", 0.2742, 0, 0.6482], ["Ge", "4i", 0.3459, 0, 0.4366], ["Ge", "4i", 0.4884, 0, 0.1235]], "relaxed_in": "r²SCAN", "starting_structure": "a calculated one from the Open Quantum Materials Database"}, "values": {"mean_charges_e": {"Y": 1.59, "Ni": -0.68, "Ge": -1.25}, "charges_of_unlike_sites_e": {"Y1": 1.62, "Y2": 1.55, "Ge1": -0.89, "Ge2": -1.6}, "mean_basin_volumes_Å3": {"Y": 16.3, "Ni": 16.9, "Ge": 24.6}}, "ground_state": {"method": "r²SCAN", "program": "our DFT code", "energy_above_hull_meV_per_atom": 10, "magnetic_order": "ferromagnetic", "kind_of_order_is_decided_in_this_method": false}, "notes_on_the_results": {"notes": ["The remaining notes are on the crystal's structure and ground state.", "The magnetic order is undecided, since the lowest states are too close to rank with confidence."]}, "run_times": {"this_property": ["Our DFT code, r²SCAN single point with Bader charges (10 atoms, 512 k-points, spin-polarised): 68 s on 16 vCPUs (AMD EPYC)."]}}